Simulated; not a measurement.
{"formula": "ScFeAl4", "space_group": "Pmma", "property": "plasma frequency and Fermi velocity", "method": {"name": "r²SCAN", "program": "The DFT code and BoltzTraP2 26.3.1", "known_error": "In our tests on 28 metals, its plasma frequencies missed the measured ones by 13% in the median and were mostly too high, most of all in the magnets Fe and FeSn, at 1.7 and 2.6 times the measured."}, "notes": ["BoltzTraP2 interpolated the bands from 1672 irreducible k-points. The sums over the Fermi surface are at 300 K, without spin–orbit coupling. The plasma frequency is Drude's, unscreened. All electrons are taken to have one mean free path λ, which isn't calculated. Correlations that make electrons heavier are left out.", "These are the figures of the magnetic order that is given, and can change much with that order.", "The remaining notes are on the crystal's structure and ground state.", "r²SCAN puts the magnetic metals Cr, Fe and Co too low in energy beside many of their compounds, so one that has been made can seem unstable, most of all where that element is among its competing phases.", "r²SCAN can give a metal moments that are too large, or that the real one lacks, and can choose the wrong order."], "structure": {"cell": {"a": 7.595, "b": 3.907, "c": 6.513}, "sites": [["Sc", "2e", 0.25, 0, 0.384], ["Fe", "2e", 0.25, 0, 0.7998], ["Al", "2a", 0, 0, 0], ["Al", "2f", 0.25, 0.5, 0.0481], ["Al", "4j", 0.0668, 0.5, 0.6889]], "relaxed_in": "r²SCAN", "starting_structure": "a calculated one from the Alexandria database"}, "values": {"plasma_frequency_eV": 2.46, "rms_fermi_velocity_1e5_m_per_s": 3.23, "resistivity_times_mean_free_path_1e-16_ohm_m2": 28.4, "lowest_plasma_frequency_eV": 2.22, "highest_plasma_frequency_eV": 2.8, "resistivity_times_mean_free_path_along_best_axis_1e-16_ohm_m2": 21.8, "resistivity_times_mean_free_path_along_worst_axis_1e-16_ohm_m2": 35.8}, "ground_state": {"method": "r²SCAN", "program": "dft", "energy_above_hull_meV_per_atom": 91, "magnetic_order": "antiferromagnetic"}, "notes_on_the_results": {"notes": ["The plasma frequency is 2.80 eV along a, 2.34 along c and 2.22 along b, with a root mean square of 2.46. On their own k-mesh, these sums have 0.36 states per eV and atom at the Fermi level.", "The resistivity times λ is 21.8 × 10⁻¹⁶ Ω m² along a, 31.4 along c and 35.8 along b, with a harmonic mean of 28.4."]}, "run_times": {"this_property": ["r²SCAN single point with band energies, 13 runs (24 atoms, 240 k-points, spin-polarised): from 44 s (bands at 42 k-points) to 2.2 min (bands at 320 k-points) on 16 vCPUs, summing to 17 min.", "BoltzTraP2, band interpolation and Boltzmann transport, 5 runs (24 atoms, 16 bands): from 3 s (42 irreducible k-points) to 19 s (1,672 irreducible k-points) on 4 vCPUs (AMD EPYC), summing to 35 s.", "Together these used 4.6 vCPU-hours."]}}